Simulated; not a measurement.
{"formula": "Ta4SiC2", "space_group": "Cmcm", "property": "surface energy and work function", "of": {"face": "(0 0 1)", "termination": "half a plane of TaSi, with Ta at 1.53 Å beneath it as cut"}, "method": {"name": "r²SCAN on a slab", "program": "dft", "known_error": "In our r²SCAN tests, work functions were 0.2 eV too low on average and up to 0.7 (37 faces of 16 crystals), and five elements' mean surface energies within 21% of measurement; compounds' are untested."}, "notes": ["The surface stress is rough: in our test on one face of a metal, it went from 0.8 to 1.9 N/m with the mesh and the thickness.", "The cut leaves half of one plane on each side, and a face that ends in a whole plane can have very different values.", "The cut breaks 29.3 Ta–Ta (3.00 to 3.30 Å), 17.6 Ta–Si (2.60 to 2.97 Å) and 5.9 Ta–C (2.16 Å) bonds per nm², for the two new faces together.", "The slab is bare and stoichiometric. A learned potential (PET-OMat) chose its cut and starting positions, from which r²SCAN relaxed it. A reconstruction may have been missed, and no other thickness was tried.", "The values leave out spin–orbit coupling."], "structure": {"cell": {"a": 3.283, "b": 10.399, "c": 11.01}, "sites": [["Ta", "4a", 0, 0, 0], ["Ta", "4c", 0, 0.4236, 0.25], ["Ta", "8f", 0, 0.2681, 0.6107], ["Si", "4c", 0, 0.1063, 0.25], ["C", "8f", 0, 0.363, 0.0622]], "relaxed_in": "r²SCAN", "starting_structure": "a calculated one from the Alexandria database", "slab": {"atoms": 28, "thickness_A": 11.0, "surface_cell": {"a": 3.28, "b": 10.4, "gamma": 90.0}}}, "values": {"surface_energy_J_per_m2": 2.61, "work_function_eV": 4.17, "tensile_surface_stress_averaged_over_directions_N_per_m": 2.8, "outer_atoms_move_out_from_slab_middle_A": {"Si": -0.11, "Ta": -0.25}}, "ground_state": {"method": "r²SCAN", "program": "dft", "energy_above_hull_meV_per_atom": 65, "magnetic_order": "none"}, "notes_on_the_results": {"notes": ["Another cut of this face gives 2.59 J/m², as the mean of its two sides."]}, "run_times": {"this_property": ["The learned potential PET-OMat, first guess at the structure, which DFT may not use (14 atoms): 7 s on 4 vCPUs (Intel Xeon).", "The learned potential PET-OMat, screening and relaxations of candidate slabs, 3 runs (at most 112 atoms): from 36 s (1 face) to 2.9 min (13 faces) on 16 vCPUs, summing to 4.0 min.", "r²SCAN relaxation in a fixed cell (70 atoms, 24 k-points, cell with vacuum, 6 steps): 79 s on 16 vCPUs (AMD EPYC).", "r²SCAN single point (70 atoms, 40 k-points, cell with vacuum): 45 s on 16 vCPUs (AMD EPYC).", "r²SCAN single point (14 atoms, 1,120 k-points): 80 s on 4 vCPUs (Intel Xeon 6975P-C).", "r²SCAN relaxation in a fixed cell, 3 runs (cell with vacuum): from 21 s (14 atoms, 121 k-points, 6 steps) to 1.8 min (98 atoms, 16 k-points, 8 steps) on 16 vCPUs (AMD EPYC), summing to 2.7 min.", "r²SCAN single point, 6 runs: from 23 s (14 atoms, 170 k-points, cell with vacuum) to 77 s (98 atoms, 30 k-points, cell with vacuum) on 16 vCPUs (AMD EPYC), summing to 3.9 min.", "Together these used 3.5 vCPU-hours.", "These runs were for 4 cuts of its faces together."]}}